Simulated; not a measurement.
{"formula": "SrTiN2", "space_group": "P4/nmm", "property": "lattice thermal conductivity", "of": {"temperature_K": 600}, "method": {"name": "the phonons' Boltzmann equation with three-phonon, four-phonon and isotope scattering, and wave-like tunnelling between branches, on forces from r²SCAN", "program": "The DFT code, phono3py 4.13 and FourPhonon 1.3, with our own scripts for the force constants", "known_error": "In our test of r²SCAN near 300 K on 44 crystals that are bonded in three dimensions, it lay typically 13% above single crystals' measured values and 50% above polycrystals', and one in ten was off by a factor of 2."}, "notes": ["The crystal is taken as perfectly ordered, and any mixing of its elements on one kind of site, as in a solid solution, would usually lower the conductivity, and greatly if their masses differ widely.", "The conductivity is a mean over directions, for the perfect lattice as it is at 0 K, whether or not that survives to this temperature.", "The force constants were fitted to the forces in 90 randomly displaced supercells, with Born charges found by perturbation theory with r²SCAN.", "The strongest bonds set the cubic forces' share, which says little of a loosely held atom.", "The carriers' medians are weighted by the heat that each mode carries, and that of the free path needn't be the product of the other two. These medians follow whichever modes still carry the heat, so more scattering can raise them.", "Branches are counted from the lowest at each wavevector.", "The phonons' mesh has 1,183 wavevectors, and a listed mode's share of the heat is that of all its equivalent wavevectors together. The modes nearest Γ also stand for the longer waves that the mesh misses, so their shares, and those of the lowest frequencies, depend on the mesh.", "Tunnelling between branches is in the conductivity, and is left out of the shares of the heat and of the medians.", "The grains' walls are taken to scatter every phonon. The values by axis within one grain have the bulk crystal's tunnelling.", "Wavevectors q are in the reciprocal axes of the conventional cell.", "The remaining notes are on the crystal's structure and ground state.", "The gap in r²SCAN is typically 20 to 30% too narrow, by our tests."], "values": {"conductivity_W_per_m_K": 5.4, "conductivity_by_axis_W_per_m_K": {"a": 5.7, "b": 5.7, "c": 4.8}, "isotopically_pure_conductivity_W_per_m_K": 5.4, "conductivity_in_100_nm_grains_W_per_m_K": 4.3, "conductivity_by_axis_within_one_100_nm_grain_W_per_m_K": {"a": 4.7, "b": 4.7, "c": 3.6}, "frequency_below_which_heat_is_carried_in_100_nm_grains_cm-1": {"50%": 113, "90%": 534}, "percent_of_heat_by_the_lowest_three_branches_in_100_nm_grains": 49, "lattice_thermal_diffusivity_mm2_per_s": 2.0, "isochoric_heat_capacity_MJ_per_m3_K": 2.65, "heat_carriers": {"median_free_path_nm": 9.9, "median_speed_km_per_s": 3.3, "median_lifetime_ps": 3.8, "percent_of_heat_capacity_that_carries_half_the_heat": 2.5}, "frequency_below_which_heat_is_carried_cm-1": {"50%": 90, "90%": 496}, "percent_of_heat_by_frequency_cm-1": {"0 to 100": 55, "100 to 200": 18, "200 to 300": 4, "300 to 400": 8, "400 to 500": 7, "500 to 600": 5, "over 600": 4}, "percent_of_heat_by_branch": {"1": 28, "2": 16, "3": 16, "4": 3, "5": 4, "6": 1, "7 to 24": 32}, "modes_that_carry_the_most_heat": [{"branch": 1, "at": "q = (1/13, 0, 0)", "equivalent_wavevectors": 4, "frequency_cm-1": 24, "speed_km_per_s": 3.6, "lifetime_ps": 71, "percent_of_heat": 4.1}, {"branch": 3, "at": "q = (1/13, 0, 1/7)", "equivalent_wavevectors": 8, "frequency_cm-1": 57, "speed_km_per_s": 6.0, "lifetime_ps": 11, "percent_of_heat": 3.1}, {"branch": 3, "at": "q = (1/13, 0, 0)", "equivalent_wavevectors": 4, "frequency_cm-1": 42, "speed_km_per_s": 6.0, "lifetime_ps": 18, "percent_of_heat": 3.0}, {"branch": 2, "at": "q = (0, 0, 1/7)", "equivalent_wavevectors": 2, "frequency_cm-1": 22, "speed_km_per_s": 3.5, "lifetime_ps": 78, "percent_of_heat": 1.9}, {"branch": 1, "at": "q = (0, 0, 1/7)", "equivalent_wavevectors": 2, "frequency_cm-1": 22, "speed_km_per_s": 3.5, "lifetime_ps": 78, "percent_of_heat": 1.9}, {"branch": 2, "at": "q = (1/13, 1/13, 0)", "equivalent_wavevectors": 4, "frequency_cm-1": 33, "speed_km_per_s": 3.5, "lifetime_ps": 34, "percent_of_heat": 1.6}, {"branch": 2, "at": "q = (1/13, 0, 1/7)", "equivalent_wavevectors": 8, "frequency_cm-1": 40, "speed_km_per_s": 4.3, "lifetime_ps": 11, "percent_of_heat": 1.6}, {"branch": 1, "at": "q = (1/13, 1/13, 1/7)", "equivalent_wavevectors": 8, "frequency_cm-1": 30, "speed_km_per_s": 3.0, "lifetime_ps": 24, "percent_of_heat": 1.5}], "heat_capacity_weighted_anharmonic_linewidth_percent_of_frequency": 3.4, "cubic_forces_at_classical_thermal_displacements_percent_of_harmonic": 19, "four_phonon_percent_of_heat_carrying_phonons_scattering": 12, "tunnelling_percent_of_conductivity": 7}, "structure": {"origin_choice": 2, "cell": {"a": 3.879, "c": 7.706}, "sites": [["Sr", "2c", 0.25, 0.25, 0.3382], ["Ti", "2c", 0.25, 0.25, 0.9133], ["N", "2a", 0.75, 0.25, 0], ["N", "2c", 0.25, 0.25, 0.6765]], "relaxed_in": "r²SCAN", "starting_structure": "a calculated one from the Materials Project"}, "ground_state": {"method": "r²SCAN", "program": "dft", "energy_above_hull_meV_per_atom": 0, "magnetic_order": "none"}, "notes_on_the_results": {"notes": ["The conductivity would be 14% higher without four-phonon scattering, and 1% lower in the relaxation-time approximation.", "Our own correction for the longest sound waves, which phono3py's mesh samples poorly, gives 9% of the conductivity.", "Tunnelling isn't calculated again for the mean values without four-phonon scattering, with one isotope of each element and in grains, but is held at 0.35 W/(m K).", "By the fitted force constants, the lowest optical mode at Γ is 113 cm⁻¹, moving the atoms mostly perpendicular to c, with 96% of its kinetic energy on Sr; and the lowest mode of the waves that double the cell, at Z, is 70 cm⁻¹, moving the atoms mostly perpendicular to c, with 94% of its kinetic energy on Sr.", "A separate calculation of its harmonic spectrum, by frozen waves, found no imaginary mode at its own wavevectors."]}, "run_times": {"this_property": ["Drawing of randomly displaced supercells: 1 s on 4 vCPUs (AMD EPYC).", "r²SCAN single point, 80 runs: from 6 s (24 atoms, 12 k-points) to 29 s (40 atoms, 12 k-points) on 4 vCPUs (AMD EPYC), summing to 25 min.", "r²SCAN single point, 14 runs: from 10 s (40 atoms, 15 k-points) to 18 s (40 atoms, 3×3×3 k-mesh) on 16 vCPUs (AMD EPYC), summing to 2.9 min.", "r²SCAN DFPT permittivity and Born charges with their ground state (8 atoms, 192 k-points, further k-points of its own for the field's response): 19 s on 16 vCPUs (AMD EPYC).", "phono3py and FourPhonon, phonon Boltzmann transport with three-phonon scattering and randomly sampled four-phonon processes, after a fit of force constants to given forces (8 atoms, 1,183 three-phonon q-points): 1.8 min on 16 vCPUs (Intel Xeon).", "Together these used 3.0 vCPU-hours."]}}